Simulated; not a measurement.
{"formula": "In12Ga4Rh2O15", "space_group": "Pmn2_1", "property": "refractive index and optical absorption", "method": {"name": "r²SCAN by independent particles, moved to HSE06's gap, without excitons, local fields, phonons or spin–orbit coupling", "program": "dft", "known_error": "In our tests on 54 crystals with direct gaps over 1.2 eV, it missed the refractive index measured below the gap by 3% on average, while Abbe numbers were about a quarter too high, and absorption near the edge was often only half the measured."}, "notes": ["The onsets share the error of HSE06's gap. In our tests on 13 compounds of Ru, Rh or Os without moments, to which it gave under 2.3 eV, HSE06's gap was always wider than the measured one, by 0.35 eV on average.", "The remaining notes are on the crystal's structure and ground state.", "The gap of an oxide of Zn, Cd, In or tetravalent Sn in r²SCAN is often half the real one."], "structure": {"cell": {"a": 7.455, "b": 6.765, "c": 19.618}, "sites": [["In", "2a", 0, 0.0064, 0], ["In", "2a", 0, 0.2915, 0.2355], ["In", "2a", 0, 0.4789, 0.4837], ["In", "2a", 0, 0.8023, 0.252], ["In", "4b", 0.2293, 0.2246, 0.6209], ["In", "4b", 0.2352, 0.277, 0.8733], ["In", "4b", 0.2421, 0.7678, 0.865], ["In", "4b", 0.2504, 0.269, 0.1068], ["Ga", "2a", 0, 0.034, 0.7639], ["Ga", "2a", 0, 0.5155, 0.7371], ["Ga", "2a", 0, 0.5244, 0.9922], ["Ga", "2a", 0, 0.9866, 0.4912], ["Rh", "2a", 0, 0.0186, 0.1344], ["Rh", "2a", 0, 0.4896, 0.3498], ["O", "2a", 0, 0.0886, 0.6734], ["O", "2a", 0, 0.2137, 0.546], ["O", "2a", 0, 0.2891, 0.941], ["O", "2a", 0, 0.3184, 0.8014], ["O", "2a", 0, 0.7427, 0.933], ["O", "2a", 0, 0.7452, 0.7882], ["O", "2a", 0, 0.7588, 0.5487], ["O", "4b", 0.1908, 0.4998, 0.6768], ["O", "4b", 0.214, 0.522, 0.039], ["O", "4b", 0.2161, 0.9847, 0.4452], ["O", "4b", 0.2344, 0.0306, 0.8042]], "relaxed_in": "r²SCAN", "starting_structure": "a guess, made by putting other elements into another crystal's structure, and relaxing or resizing it with learned potentials"}, "values": {"refractive_index_at_long_wavelengths": 2.57, "electronic_permittivity": 6.58, "refractive_index_at_589_nm": 2.91, "refractive_index_at_589_nm_by_polarisation": {"along a": 2.71, "along b": 2.96, "along c": 3.05}, "birefringence_at_long_wavelengths": 0.171, "birefringence_at_589_nm": 0.338, "abbe_number": null, "onset_of_direct_absorption_at_1_per_μm_eV": 2.6, "onset_above_band_gap_eV": 0.21, "onset_of_direct_absorption_at_10_per_μm_eV": 2.71, "direct_absorption_at_589_nm_per_μm": 0, "efficiency_of_an_ideal_solar_cell_0.5_μm_thick_by_direct_absorption_percent": 10.2}, "ground_state": {"method": "r²SCAN", "program": "dft", "energy_above_hull_meV_per_atom": 0, "magnetic_order": "none"}, "notes_on_the_results": {"notes": ["Every transition is moved up by 0.45 eV, which makes the least direct gap 2.46 eV, as in HSE06. The band gap in HSE06 is 2.39 eV, and without phonons nothing is absorbed between the two.", "The transition across r²SCAN's least direct gap, at Γ, is weak: its Kane energy 2|p|²/m is 0.04 eV, as a mean over polarisations (0.00 along a, 0.13 along b and 0.00 along c). The first transition at that point whose mean Kane energy is 1 eV or more lies 0.18 eV higher.", "The polarisations' onsets lie close together: their spread, from where one reaches 1 per μm to where all do, is 0.02 eV.", "Up to 9 eV, the mean ε₂, smoothed by 0.1 eV, has a peak of 9.2 at 3.1 eV.", "The mean index rises by 0.5511 from 656 to 486 nm, for an Abbe number of 3.5, which doesn't count, since the crystal absorbs at or near those wavelengths.", "Sunlight (AM1.5G) offers 7.6 mA/cm² above the band gap of 2.39 eV, of which a film 500 nm thick on a mirror, with no reflection at its front, absorbs 5.3 by direct transitions. With only the radiative loss of a perfect absorber with that gap, a film's efficiency would be 10.2%."]}, "run_times": {"this_property": ["HSE06 single point with band energies (66 atoms, 9 k-points, bands at 3 k-points): 2.0 min on 32 vCPUs (Intel Xeon).", "r²SCAN single point with independent-particle optics (66 atoms, 18 k-points, 558 bands, k·p interpolation between the k-points): 2.6 min on 16 vCPUs (Intel Xeon).", "r²SCAN single point with independent-particle optics (66 atoms, 18 k-points, 1 k-point for the optics, 115 empty bands): 81 s on 16 vCPUs (AMD EPYC).", "Together these used 2.1 vCPU-hours."]}}